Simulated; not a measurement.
{"formula": "K4Nb6O17", "space_group": "Pna2_1", "property": "a calculation that gave no result", "of": "relaxed structure and ground state", "method": {"name": "vdW-DF2", "program": "VASP 6.6.1", "in_general": "The crystal is relaxed with density functional theory in VASP, a plane-wave PAW code, using vdW-DF2, a nonlocal van der Waals functional, with spin. DFT starts from a learned potential's guess (PET-MAD or PET-OMat) where that lies near the starting structure, and from the starting structure too where the guess goes far. A few collinear magnetic orders are tried wherever a moment survives, and the relaxation keeps the starting symmetry unless such an order lowers it. All this is at 0 K, for perfectly ordered crystals, without zero-point energy, spin–orbit coupling or a Hubbard U. VASP gives the energies, forces and stresses, and our own optimiser moves the atoms and the cell, with the stress corrected for the finite cutoff."}, "notes": ["Its times may leave out other runs that it had begun."], "structure": {"relaxed_in": null, "starting_structure": "a measured one from the Crystallography Open Database", "before_relaxation": {"space_group": "Pna2_1", "cell": {"a": 33.21, "b": 6.46, "c": 7.83}, "sites": [["K", "4a", 0.0214, 0.2052, 0], ["K", "4a", 0.0819, 0.6661, 0.0043], ["K", "4a", 0.2177, 0.3547, 0.0033], ["K", "4a", 0.2209, 0.3489, 0.5058], ["Nb", "4a", 0.0499, 0.3198, 0.4928], ["Nb", "4a", 0.0954, 0.8631, 0.4925], ["Nb", "4a", 0.1252, 0.2442, 0.7553], ["Nb", "4a", 0.1272, 0.2325, 0.2395], ["Nb", "4a", 0.1741, 0.7941, 0.2464], ["Nb", "4a", 0.1741, 0.7983, 0.7542], ["O", "4a", 0.004, 0.6252, 0.9784], ["O", "4a", 0.0426, 0.017, 0.5188], ["O", "4a", 0.0683, 0.29, 0.24], ["O", "4a", 0.068, 0.3289, 0.7314], ["O", "4a", 0.0737, 0.6126, 0.4762], ["O", "4a", 0.1026, 0.9271, 0.2657], ["O", "4a", 0.1099, 0.9082, 0.7353], ["O", "4a", 0.1169, 0.2186, 0.9975], ["O", "4a", 0.1209, 0.1888, 0.4943], ["O", "4a", 0.1445, 0.5024, 0.7411], ["O", "4a", 0.1536, 0.4838, 0.2353], ["O", "4a", 0.1561, 0.777, 0.5152], ["O", "4a", 0.1676, 0.7673, 0.0042], ["O", "4a", 0.1783, 0.0952, 0.7489], ["O", "4a", 0.1902, 0.0843, 0.2451], ["O", "4a", 0.2219, 0.7217, 0.7111], ["O", "4a", 0.2279, 0.7214, 0.268]]}}, "notes_on_the_results": {"notes": ["It was stopped before it finished."]}, "run_times": {"this_calculation": ["The learned potential PET-MAD, first guess at the structure, which DFT may not use (108 atoms): 39 s on 4 vCPUs (AMD EPYC).", "VASP, vdW-DF2 single point, 2 runs (108 atoms, 9 k-points, spin-polarised, light settings): 81 min to 3.8 h each on 32 vCPUs (Intel Xeon).", "The learned potential PET-OMat, finite-difference Hessian to precondition DFT's relaxation, 3 runs (108 atoms): 49 to 60 s each on 4 vCPUs (AMD EPYC), summing to 2.7 min.", "VASP, vdW-DF2 relaxation (108 atoms, 9 k-points, 11 steps): 8.4 h on 32 vCPUs (AMD EPYC).", "VASP, vdW-DF2 relaxation, unfinished, 2 runs (108 atoms): 5.0 h (18 k-points) and 10 h (6 k-points) on 32 vCPUs.", "Together these used 912 vCPU-hours."]}}